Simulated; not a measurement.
{"formula": "TaPd2Pt5", "space_group": "I4/mmm", "property": "Bader charges", "method": {"name": "r²SCAN, with Bader's analysis of the density", "program": "our DFT code", "known_error": "In our tests on over 100 crystals, our DFT code's and VASP's mean charges of an element differed by 0.01 e in the median, and by about 0.3 e at most, in perchlorates, where our DFT code's match a calculation with all the electrons."}, "notes": ["Sites are numbered by element in the order of the structure's list, and are given only where an element's atoms differ by 0.05 e or more.", "A Bader charge is not an oxidation state: in a salt it's usually smaller, and in an alloy it also counts how the atoms share the space.", "Our own script averages the atoms' charges, and gives any maximum of the density on a bond between two like atoms of a non-metal or metalloid to those atoms.", "Electrons between the atoms, as in an electride, count as an atom's unless the density has a maximum there.", "The values leave out spin–orbit coupling."], "structure": {"cell": {"a": 3.971, "c": 15.628}, "sites": [["Ta", "2a", 0, 0, 0], ["Pd", "4e", 0, 0, 0.2532], ["Pt", "2b", 0, 0, 0.5], ["Pt", "8g", 0, 0.5, 0.1213]], "relaxed_in": "r²SCAN", "starting_structure": "a calculated one from the Alexandria database"}, "values": {"mean_charges_e": {"Ta": 1.91, "Pd": 0.05, "Pt": -0.4}, "charges_of_unlike_sites_e": {"Pt1": -0.46, "Pt2": -0.39}, "mean_basin_volumes_Å3": {"Ta": 11.3, "Pd": 14.8, "Pt": 16.5}}, "ground_state": {"method": "r²SCAN", "program": "our DFT code", "energy_above_hull_meV_per_atom": 0, "magnetic_order": "none"}, "run_times": {"this_property": ["Our DFT code, r²SCAN single point with Bader charges (8 atoms, 800 k-points): 19 s on 4 vCPUs (AMD EPYC)."]}}